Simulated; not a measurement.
{"molecule": "GeMe3(SiMe3)", "what": "The cross section and rate for the ionisation of trimethyl(trimethylsilyl)germane by electrons, with its polarisability, in the gas", "formula": "C6H18GeSi", "ligands": {"Me": "methyl", "SiMe3": "trimethylsilyl"}, "about": "Each species is calculated as one molecule in vacuum, in its lowest form found. Molecules are chosen to fill series, and some have never been made.", "series": ["The ions of MMe3(SiMe3), in the gas", "The ions of Ge(SiMe3)X3, in the gas", "The ions of GeMe3X, in the gas"], "method": {"structure": "The lowest form found of the neutral, a singlet, from starts that the learned potential OrbMol-v2 proposed. It was relaxed in ωB97X-D3(BJ), in PySCF.", "cross_section": "The binary-encounter-Bethe (BEB) model of Kim and Rudd (Phys. Rev. A 50, 3954), a formula with no fitted constant, on the binding and kinetic energies of Hartree–Fock orbitals from PySCF 2.15.1. Those are in def2-TZVP. The level with the largest share (96%) of the orbital that ωB97X-D3(BJ)'s ion lacks is moved to ωB97M-V's vertical ionisation energy, as is any that lies above that, and the others keep Hartree–Fock's energies, which are often too deep. The rates depend strongly on those levels, so they're rougher than the peak. It's the total over all the ions that a collision gives, but leaves out excitation followed by autoionisation. Orbitals of like energies are listed together. Atoms beyond Ne have that basis uncontracted, and SBKJC core potentials, after Huo and Kim (Chem. Phys. Lett. 319, 576). Ionisation from those cores is left out.", "on_G₀W₀'s_levels": "The same sum, on ωB97X-D3(BJ)'s orbitals in that basis, with their binding energies from PySCF's G₀W₀ (density-fitted, by analytic continuation), and with no level moved. Each estimates a band of the photoelectron spectrum, without spin–orbit coupling, though beyond about 20 eV a real band often breaks up into satellites. Levels that DFT puts deeper than 40 eV only keep DFT's energies, and are marked so. A level's make-up is Löwdin's, in the free atoms' orbitals.", "dipole_and_polarisability": "ωB97M-V without its VV10 term, in PySCF, with all electrons in x2c-TZVPPall and diffuse functions. The polarisability is the electronic part alone, from the dipole in small static fields."}, "checks_against_measurements": ["On 13 measured peak cross sections of main-group molecules (etchants, CO2 and halides of Si, Ga, Ge and Sn), BEB on Hartree–Fock's levels is off by a mean of 1.54 Å² (20.6%), and it misses the limits that were set beforehand (20% in values, 50% in their differences, and 85% of those with the right sign). Its mean signed error is -9.8%, and its largest is 3.71 Å². Its differences between related molecules are 38% off, and 10 of the 11 that are clearly not zero have the right sign. On those 13, BEB on G₀W₀'s levels is off by 22.7%, and misses the limits too. On 7 more (alcohols, oxides of nitrogen and C2H2), which are too few to judge, the two are off by 12.5% and 20.6%, or 16.1% and 19.5% with a rough value for SiMe4.", "The rates, and the cross sections away from the peak, aren't checked.", "On 240 measured photoelectron bands up to 20 eV, of 50 small closed-shell molecules with no metal (matched in order), G₀W₀ is off by a mean of 0.24 eV (1.6%) and at most 1.0 eV, which passes the limit of 3% that was set beforehand. On 58 measured first bands of closed shells, many with heavy atoms, G₀W₀ is off by a mean of 0.15 eV (1.3%) and at most 0.5 eV, which passes the limit of 3% that was set beforehand. Radicals' aren't checked.", "On 16 measured polarisabilities (of hydrides, halides, three metallocenes and OsO4), ωB97M-V is off by a mean of 0.31 Å³ (3.6%), which passes the limit of 6% that was set beforehand, as do its trends. It had no case like this one, so this counts as unchecked."], "vertical_ionisation_energy_eV": {"ωB97M-V": 8.6, "PBE0-D3(BJ)": 8.39, "r²SCAN-D4": 8.28, "B2GP-PLYP-D3(BJ)": 8.56}, "Hartree–Fock_orbitals_[binding_eV,kinetic_eV,electrons]": [[9.4, 21.5, 2, "moved to the ionisation energy"], [11.0, 27.4, 4], [11.8, 27.8, 4], [14.4, 26.3, 8], [14.7, 25.2, 6], [15.1, 23.8, 8], [15.5, 22.3, 2], [16.2, 20.6, 2], [18.3, 16.5, 2], [24.9, 32.9, 8], [26.1, 28.1, 4], [304.8, 435.9, 12]], "BEB_cross_section_Å²": {"10 eV": 0.341, "12 eV": 1.1, "15 eV": 3.13, "20 eV": 9.04, "30 eV": 17.2, "50 eV": 23.4, "70 eV": 24.5, "100 eV": 23.4, "200 eV": 18.1, "500 eV": 10.3, "1000 eV": 6.21}, "its_peak": {"eV": 69, "Å²": 24.5}, "BEB_rate_coefficient_for_Maxwellian_electrons_m³_per_s": {"kT = 2 eV": {"value": 6.5e-16, "with_the_methods'_highest_and_lowest_ionisation_energies": [6.5e-16, 7.5e-16]}, "kT = 3 eV": {"value": 5e-15, "with_the_methods'_highest_and_lowest_ionisation_energies": [5e-15, 5.4e-15]}, "kT = 5 eV": {"value": 3.3e-14, "with_the_methods'_highest_and_lowest_ionisation_energies": [3.3e-14, 3.4e-14]}, "kT = 10 eV": {"value": 1.7e-13, "with_the_methods'_highest_and_lowest_ionisation_energies": [1.7e-13, 1.7e-13]}}, "on_G₀W₀'s_levels": {"G₀W₀_levels_[binding_eV,kinetic_eV,electrons,make-up]": [[8.9, 22.3, 2, "30% Ge 4p, 25% Si 3p"], [10.3, 28.3, 4, "69% C 2p"], [11.0, 28.2, 4, "67% C 2p"], [13.5, 27.0, 8, "58% C 2p, 39% H 1s"], [13.8, 25.7, 6, "59% C 2p, 37% H 1s"], [14.2, 24.1, 8, "59% C 2p, 34% H 1s"], [14.6, 22.3, 2, "58% C 2p, 31% H 1s"], [14.9, 20.8, 2, "58% C 2p"], [16.5, 17.3, 2, "38% C 2p, 21% Ge 4s"], [21.9, 33.8, 8, "51% C 2s, 38% H 1s"], [22.7, 28.0, 4, "48% C 2s, 32% H 1s"], [278.9, 435.5, 12, "99% C 1s", "DFT's"]], "BEB_cross_section_Å²": {"10 eV": 0.243, "12 eV": 1.38, "15 eV": 4.24, "20 eV": 11.0, "30 eV": 20.0, "50 eV": 26.5, "70 eV": 27.3, "100 eV": 25.9, "200 eV": 19.8, "500 eV": 11.3, "1000 eV": 6.74}, "its_peak": {"eV": 66, "Å²": 27.3}, "BEB_rate_coefficient_for_Maxwellian_electrons_m³_per_s": {"kT = 2 eV": 7.6e-16, "kT = 3 eV": 6.1e-15, "kT = 5 eV": 3.9e-14, "kT = 10 eV": 2e-13}, "agreement": "Its first level, at 8.89 eV, is 3% above ωB97M-V's vertical ionisation energy. Its peak is 12% above that on Hartree–Fock's levels, and its rate at kT = 3 eV is 21% above theirs."}, "in_ωB97M-V": {"dipole_moment_D": 0.45, "mean_polarisability_Å³": 20.3}, "atoms_in_ωB97X-D3(BJ)_Å": "Ge 0.000 0.000 0.000; C 1.416 -1.293 -0.415; H 0.985 -2.282 -0.635; H 2.108 -1.401 0.435; H 1.998 -0.969 -1.291; C -1.013 -0.673 1.539; H -0.365 -0.768 2.424; H -1.440 -1.664 1.318; H -1.840 0.009 1.791; C -1.213 0.094 -1.539; H -2.042 0.792 -1.342; H -1.643 -0.897 -1.755; H -0.679 0.441 -2.437; C -0.458 3.318 0.930; Si 0.921 2.128 0.470; C 2.129 1.985 1.902; C 1.822 2.770 -1.048; H -0.059 4.322 1.152; H -1.185 3.419 0.108; H -1.004 2.967 1.820; H 1.628 1.607 2.807; H 2.951 1.293 1.659; H 2.573 2.965 2.146; H 2.264 3.762 -0.858; H 2.636 2.088 -1.344; H 1.136 2.864 -1.905", "run_times": ["ωB97X-D3(BJ) relaxations of a neutral species, with its vibrations, and its single points in four functionals and with spin–orbit coupling, and its ions at that structure, its Hartree–Fock orbitals and its dipole in small fields, in PySCF (26 atoms): 1,161 s on 8 vCPUs (AMD EPYC).", "ωB97X-D3(BJ) single points of a neutral and its cation, with the neutral's Hartree–Fock orbitals and G0W0 levels, in PySCF (26 atoms): 327 s on 8 vCPUs (AMD EPYC)."]}